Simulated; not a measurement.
{"formula": "WCo7", "space_group": "P-6m2", "property": "dilute substitutional solute", "of": {"solute": "Si"}, "method": {"name": "r²SCAN supercell, relaxed in a fixed cell and corrected for its strain", "program": "dft", "known_error": "In pure non-magnetic metals, plain r²SCAN missed 22 measured heats of solution by 0.13 eV on average and up to 0.5, 32 changes of volume by 0.6 Å³ and up to 3.8, with transition metals' the worst, and 18 bindings with a vacancy by 0.07 eV and up to 0.2, and all three heats at saturation were 0.3 to 0.7 eV too high; no compound was checked; no magnet was checked in this functional."}, "notes": ["One atom of Si took the place of one of W or Co in a ferromagnetic supercell of 64 atoms that repeats every 9.5 Å, and the atoms were relaxed in the fixed cell. Each of four unlike sites was calculated.", "No site between the atoms was calculated. Each relaxation kept its starting symmetry, so a lower form with less would have been missed. Zero-point motion and the entropy of vibrations are left out.", "An element's sites are numbered in the order in which the structure lists them.", "The values leave out spin–orbit coupling.", "The remaining notes are on the crystal's structure and ground state.", "r²SCAN puts the magnetic metals Cr, Fe and Co too low in energy beside many of their compounds, so one that has been made can seem unstable, most of all where that element is among its competing phases.", "r²SCAN can give a metal moments that are too large, or that the real one lacks, and can choose the wrong order."], "structure": {"cell": {"a": 5.03, "c": 4.048}, "sites": [["W", "1a", 0, 0, 0], ["Co", "1d", "1/3", "2/3", 0.5], ["Co", "3j", 0.4991, 0.5009, 0], ["Co", "3k", 0.8277, 0.1723, 0.5]], "relaxed_in": "r²SCAN", "starting_structure": "an ordered model of a disordered alloy, made by putting other elements into a structure from the Materials Project or the Crystallography Open Database and relaxing it with the learned potential PET-OMat"}, "values": {"replaces": "W", "heat_of_solution_from_its_element_eV": -1.71, "chemical_potential_of_the_replaced_atom_for_that_heat_from_its_element_eV": 0.0, "heat_of_solution_at_saturation_eV": -0.55, "change_of_volume_Å3_per_solute_atom": -2.7}, "ground_state": {"method": "r²SCAN", "program": "dft", "energy_above_hull_meV_per_atom": 161, "magnetic_order": "ferromagnetic"}, "notes_on_the_results": {"notes": ["Its heat of solution on W is −1.71 eV, counted from Si (space group Fd-3m), so dissolving it gives off heat. That is for the growth of the host that favours the solute most, with a chemical potential, counted from the element at 0 K, of 0.00 eV for W, in equilibrium with elemental Co. It would be −0.83 eV on Co2, −0.83 eV on Co3 and −0.76 eV on Co1, in the growth that favours each. At saturation the heat on W is −0.55 eV, with chemical potentials, counted from the elements at 0 K, of −1.16 eV for Si and 0.00 eV for W, in equilibrium with elemental Co and solid WCoSi from our own calculations. That heat depends on how stable solid WCoSi really is, for which only a predicted structure was used. With little or no cost even then, it may dissolve far beyond the dilute limit, or form a compound that isn't listed. The host lies 161 meV per atom above its competing phases, which set the chemical potentials. Its own atoms' are on average that much higher, and one element's may be several times that, which would shift the heats.", "Relaxing moves the nearest atoms: 12 Co by 0.04 Å inwards on average. By the cell's stress and the host's bulk modulus, each atom of Si would shrink the crystal by 2.7 Å³, or 24% of a mean atom's volume. The Si has next to no moment. It changes the crystal's net moment by +3.67 μB."]}, "run_times": {"this_property": ["Choice of a supercell: 2 s on 16 vCPUs (AMD EPYC).", "r²SCAN single point, 3 runs (8 atoms, 1,728 k-points, spin-polarised): 71 s to 2.0 min each on 4 vCPUs (AMD EPYC), summing to 5.0 min.", "r²SCAN single point, 4 runs (64 atoms, 6×6×6 k-mesh, spin-polarised): 5.5 to 8.4 min each on 32 vCPUs (AMD EPYC), summing to 28 min.", "r²SCAN relaxation in a fixed cell, 8 runs (64 atoms, 3×3×3 k-mesh, spin-polarised): from 2.6 min (4 steps) to 4.5 min (8 steps) on 16 vCPUs (AMD EPYC), summing to 28 min.", "Together these used 23 vCPU-hours.", "Its runs, timed or not, include those on the perfect crystal, but not any shared ones behind its elements' energies and its competing phases."]}}